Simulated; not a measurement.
{"formula": "Ba3MgSi2O8", "space_group": "P-3", "property": "band gap", "method": {"name": "HSE06, without phonons or spin–orbit coupling, but for the values that name the coupling", "program": "dft"}, "structure": {"cell": {"a": 9.727, "c": 7.284}, "sites": [["Ba", "1a", 0, 0, 0], ["Ba", "2d", "1/3", "2/3", 0.0085], ["Ba", "6g", 0.0021, 0.3341, 0.6811], ["Mg", "1b", 0, 0, 0.5], ["Mg", "2d", "1/3", "2/3", 0.5178], ["Si", "6g", 0.0093, 0.3379, 0.2427], ["O", "6g", 0.0013, 0.8254, 0.6756], ["O", "6g", 0.0514, 0.3572, 0.0275], ["O", "6g", 0.1562, 0.6656, 0.701], ["O", "6g", 0.1558, 0.4903, 0.3513]], "relaxed_in": "r²SCAN", "starting_structure": "a calculated one from the Materials Project"}, "values": {"band_gap_eV": 6.61, "gap_type": "direct", "valence_top_at": "Γ", "conduction_bottom_at": "Γ", "least_direct_gap_eV": 6.61, "band_gap_with_spin_orbit_eV": 6.59}, "ground_state": {"method": "r²SCAN", "program": "dft", "energy_above_hull_meV_per_atom": 3, "band_gap_eV": 5.59, "magnetic_order": "none"}, "notes_on_the_results": {"notes": ["The gap with spin–orbit coupling is HSE06's, less the 0.02 eV that the coupling takes from the gap in r²SCAN on this structure."], "on_the_method": {"known_error": "In our tests on 19 crystals other than halides to which it gave over 6 eV, HSE06 missed the measured gap, mostly an edge of absorption, by 0.65 eV on average, and was usually too narrow."}}, "run_times": {"this_property": ["HSE06 single point (42 atoms, 9 k-points): 22 s on 16 vCPUs (AMD EPYC).", "r²SCAN+SOC single point with band energies (42 atoms, 18 k-points, with a search for the band edges over many further k-points): 38 s on 16 vCPUs (AMD EPYC).", "Together these used 16 vCPU-minutes.", "Of these, the runs added for a study of the band edges with spin–orbit coupling (methods run: r²SCAN+SOC) used 10 vCPU-minutes.", "A calculation may also rest on runs that weren't added for it."]}}